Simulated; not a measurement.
{"kind": "a ferroelectric domain wall's energy and its barrier to moving", "material": "KNbO₃", "phase": "the tetragonal perovskite (P4mm), whose non-polar parent is cubic", "condition": "a bulk crystal strained across its polar axis, by −1% in both directions, with c relaxed, as in a film", "wall": "180° wall on (100)", "method": "Plane-wave PAW DFT at 0 K, with no applied field and no zero-point energy, in our DFT code, whose builds are named with the runs below. The main method is r²SCAN+rVV10, on whose forces the structures were relaxed. The periodic cell has 45 sites and two walls, and is 35 Å long. Its first two vectors are the single domain's, and its third was free, under that domain's own stress, so that the energies are enthalpies. The two domains were joined at a plane and relaxed, from 2 starts. The learned potential PET-MAD then relaxed 15 shaken or shifted copies of one wall, and found no other low form that passed our tests. The step is a climbing elastic band of 9 images, on which one wall moves by 3.93 Å to its next like place, everywhere at once. PET-MAD relaxed 4 starting paths, and DFT 1 of them, with steps that the potential proposed. All that was done again in r²SCAN and PBEsol, each from its own relaxed crystal. The values in LDA and HSE06 are single points on the main method's structures, which tend to agree better than separate relaxations would. In one test such points' barriers in the LDA and HSE06 changed by 15 mJ/m² with the cell's length, or about a fifth of a typical 180° wall's. Our DFT code's energies are on a 6×6×1 k-mesh through Γ, where the relaxations had it shifted, at a cutoff of 540 eV (510 in HSE06). Its search for lower electronic states was on for each of those points, which were closed shells, without spin. A real wall moves far more easily, by small nuclei and with the help of heat.", "numerical_checks": "In a few early wurtzites and PbTiO₃, VASP's wall energies and barriers on the same structures lay within 3% of these. In 19 walls a search three times as wide changed no energy by over 0.1%, and lowered no barrier by over 3.4 mJ/m² (7%). In short cells of 17 wurtzites and PbTiO₃ the RPA's wall energies lay 3 to 14% over r²SCAN's, and its barriers within 9%. In AgI, CuI and CuBr its energies were 25 to 290% higher, and its barriers up to 41%. In nine fluorites its energies lay within 3%, but for the Pbca wall's, which were about 10 mJ/m² (35 to 71%) lower, and its barriers were up to 54% higher. In longer cells GaN's values moved by under 1%, and the energy and barrier of PbTiO₃'s 90° wall by 1.5 and 11%.", "series": ["The 180° wall on (100), in bulk KNbO₃ that is strained across its polar axis, changing the biaxial strain"], "lab_check": "No measured barrier or binding energy was found, nor any directly measured wall energy, so those are unchecked. The check on walls' widths was missed. In the main method PbTiO₃'s 90° wall has a width 2ξ of 3.5 Å, against 10 to 15 Å imaged at room temperature (65 to 77% less), and its energy of 70 mJ/m² is 40% above an estimate from those images (both as quoted in arXiv:cond-mat/0109257). Its 180° wall on SrTiO₃'s lattice goes from −90% to +90% in 1.4 cells, against 2 to 3 (arXiv:2209.01912). BaTiO₃'s 90° wall couldn't be compared, since its unstrained tetragonal phase is unstable at 0 K. PbTiO₃'s c/a is 1.086 in the main method and 1.167 in plain r²SCAN, against 1.064 at room temperature (2 and 10% more; doi:10.1107/S2052520616005114). Fe paired with an oxygen vacancy pins walls more than Nb does, as the hardening of PZT suggests (PMC5458888).", "doubts": ["Some of these results are doubtful; see the notes after them."], "wall_energy_mJ_per_m2": {"r²SCAN+rVV10": 16.9, "r²SCAN": 19.6, "PBEsol": 16.8, "LDA": 17.6, "HSE06": 16.9}, "barrier_to_one_step_mJ_per_m2": {"r²SCAN+rVV10": 93.1, "PBEsol": 88.2, "LDA": 87.4, "HSE06": 125.0}, "agreement": "The methods agree on the sign of the wall's energy, and span 14% of the largest value. The methods agree on the sign of the barrier, and span 30% of the largest value.", "frame": "The wall lies in the xy plane, with the domain A above it and B below, and a step moves it upwards, so that B grows. From the non-polar parent, A's cations are shifted against its anions towards +x, and B's towards −x, and at a 90° wall both towards +z as well. A row is a line of atoms along x.", "in_r²SCAN+rVV10": {"single_domain": {"lattice_Å": {"a": 3.931, "c": 4.116}, "tensile_stress_GPa": {"a": -4.0, "c": 0.0}, "change_of_polarisation_as_the_wall_passes_by_Berry_phases_µC_per_cm2": 90.5}, "expansion_across_the_wall_pm": 1, "offset_of_A's_Nb_lattice_from_B's_along_x_and_y_pm": [32, 0], "width_2ξ_of_a_tanh_profile_Å": 2.0, "largest_polar_shift_along_y_in_the_wall_Å": 0.0, "rows_across_the_wall": {"columns": "element, height above the wall (Å), shift along x (Å) from the middle of its 12 or 6 oxygens", "rows": ["K -7.9 -0.128", "Nb -5.9 -0.203", "K -3.9 -0.128", "Nb -2.0 -0.195", "K 0.0 0.000", "Nb 2.0 0.195", "K 3.9 0.128", "Nb 5.9 0.203", "K 7.9 0.128"]}, "bonds_and_charges": {"about": "An ion's neighbours are the counter-ions within 1.27 times the mean of its three shortest bonds.", "in_a_domain": {"Nb": {"ions_by_number_of_neighbours": {"6": 1}, "shortest_mean_longest_bond_Å": [1.845, 2.003, 2.271], "least_and_most_Bader_charge": [2.86, 2.86]}, "O": {"least_and_most_Bader_charge": [-1.25, -1.2]}, "K": {"ions_by_number_of_neighbours": {"12": 1}, "shortest_mean_longest_bond_Å": [2.757, 2.826, 2.937], "least_and_most_Bader_charge": [0.84, 0.84]}}, "within_2.9_Å_of_the_wall": {"Nb": {"ions_by_number_of_neighbours": {"6": 2}, "shortest_mean_longest_bond_Å": [1.849, 2.003, 2.267], "least_and_most_Bader_charge": [2.86, 2.86]}, "O": {"least_and_most_Bader_charge": [-1.25, -1.2]}, "K": {"ions_by_number_of_neighbours": {"12": 1}, "shortest_mean_longest_bond_Å": [2.784, 2.825, 2.884], "least_and_most_Bader_charge": [0.84, 0.84]}}, "the_same_at_the_top_of_the_step": {"K": {"ions_by_number_of_neighbours": {"12": 2}, "shortest_mean_longest_bond_Å": [2.768, 2.825, 2.919], "least_and_most_Bader_charge": [0.84, 0.84]}, "O": {"least_and_most_Bader_charge": [-1.26, -1.23]}, "Nb": {"ions_by_number_of_neighbours": {"6": 1}, "shortest_mean_longest_bond_Å": [1.937, 1.997, 2.061], "least_and_most_Bader_charge": [2.88, 2.88]}}}, "step": {"wall's_area_in_the_cell_Å2": 16.2, "images'_energies_meV": [0, 0, 1, 0, 0, 0, 2, 93, 47, 2, 0], "share_of_the_step's_dipole_by_formal_charges": [0.0, 0.0, 0.0, 0.0, 0.0, 0.0, 0.01, 0.5, 0.74, 0.94, 1.0], "furthest_move": "Nb, by 0.30 Å"}}, "in_r²SCAN": {"lattice_Å": {"a": 3.936, "c": 4.162}, "tensile_stress_GPa": {"a": -3.7, "c": 0.0}, "change_of_polarisation_as_the_wall_passes_by_Berry_phases_µC_per_cm2": 99.1, "width_2ξ_Å": 2.0}, "in_PBEsol": {"lattice_Å": {"a": 3.93, "c": 4.115}, "tensile_stress_GPa": {"a": -3.7, "c": 0.0}, "change_of_polarisation_as_the_wall_passes_by_Berry_phases_µC_per_cm2": 91.0, "width_2ξ_Å": 2.0}, "band_edges": {"about": "On the k-mesh, with the potentials lined up in the middles of the domains.", "r²SCAN+rVV10": {"gap_of_a_single_domain_eV": 2.084, "gap_of_the_cell_with_walls_eV": 2.076, "shifts_of_its_valence_and_conduction_edges_eV": [0.0, -0.01]}, "HSE06": {"gap_of_a_single_domain_eV": 3.001, "gap_of_the_cell_with_walls_eV": 2.992, "shifts_of_its_valence_and_conduction_edges_eV": [0.0, -0.01]}}, "structure_in_r²SCAN+rVV10": {"about": "The atoms within 5.5 Å of the plane where the domains were joined, in Å.", "cell": [[4.116, 0.0, 0.0], [0.0, 3.931, 0.0], [0.0, 0.0, 35.398]], "atoms": ["K -0.096 0.019 -3.932", "O 2.082 1.984 -3.932", "Nb 1.891 1.984 -1.966", "O 0.042 1.984 -1.968", "O 2.095 0.019 -1.961", "K -0.015 0.019 0.004", "O 2.043 1.984 0.004", "Nb 2.195 1.983 1.973", "O -0.072 1.984 1.975", "O 1.990 0.019 1.969", "K 0.066 0.019 3.939", "O 2.003 1.984 3.940"]}, "notes_on_the_results": {"doubts": ["In r²SCAN+rVV10: The band didn't fully converge, and the largest force at its top is 0.03 eV/Å.", "In r²SCAN: The band didn't converge, so no barrier that rests on it is given.", "In PBEsol: The band didn't fully converge, and the largest force at its top is 0.01 eV/Å."]}, "run_times": ["r²SCAN+rVV10 relaxation of the unit cell in our DFT code, with starts or steps proposed by the learned potential PET-MAD, and its Berry phases, 2 runs (5 atoms): 40 to 53 s each on 8 vCPUs (AMD EPYC).", "r²SCAN+rVV10 relaxations and elastic bands of a clean wall in our DFT code, with starts or steps proposed by the learned potential PET-MAD (45 atoms): 1,030 s on 16 vCPUs (AMD EPYC).", "r²SCAN+rVV10 elastic band in our DFT code, repeated with more images, with starts or steps proposed by the learned potential PET-MAD (45 atoms): 1,093 s on 16 vCPUs (AMD EPYC).", "r²SCAN+rVV10 single points in our DFT code, with a search for lower electronic states (45 atoms): 177 s on 16 vCPUs (Intel Xeon).", "LDA single points in our DFT code, with a search for lower electronic states (45 atoms): 32 s on 16 vCPUs (AMD EPYC).", "HSE06 single points in our DFT code, with a search for lower electronic states (45 atoms): 33 s on one H200.", "r²SCAN relaxation of the unit cell in our DFT code, with starts or steps proposed by the learned potential PET-MAD, and its Berry phases, 2 runs (5 atoms): 39 to 67 s each on 8 vCPUs (AMD EPYC).", "r²SCAN relaxations and elastic bands of a clean wall in our DFT code, with starts or steps proposed by the learned potential PET-MAD (45 atoms): 1,320 s on 16 vCPUs (AMD EPYC).", "r²SCAN elastic band in our DFT code, repeated with more images, with starts or steps proposed by the learned potential PET-MAD (45 atoms): 1,829 s on 16 vCPUs (AMD EPYC).", "r²SCAN single points in our DFT code, with a search for lower electronic states (45 atoms): 129 s on 16 vCPUs (AMD EPYC).", "PBEsol relaxation of the unit cell in our DFT code, with starts or steps proposed by the learned potential PET-MAD, and its Berry phases, 2 runs (5 atoms): 43 to 49 s each on 8 vCPUs (AMD EPYC).", "PBEsol relaxations and elastic bands of a clean wall in our DFT code, with starts or steps proposed by the learned potential PET-MAD (45 atoms): 909 s on 8 vCPUs (AMD EPYC).", "PBEsol single points in our DFT code, with a search for lower electronic states (45 atoms): 42 s on 16 vCPUs (AMD EPYC)."]}